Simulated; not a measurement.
{"formula": "Ni5Ga3Ge2", "space_group": "Cmcm", "property": "Bader charges", "method": {"name": "r²SCAN, with Bader's analysis of the density", "program": "our DFT code", "known_error": "In our tests on over 100 crystals, our DFT code's and VASP's mean charges of an element differed by 0.01 e in the median, and by about 0.3 e at most, in perchlorates, where our DFT code's match a calculation with all the electrons."}, "notes": ["Sites are numbered by element in the order of the structure's list, and are given only where an element's atoms differ by 0.05 e or more.", "A Bader charge is not an oxidation state: in a salt it's usually smaller, and in an alloy it also counts how the atoms share the space.", "Our own script averages the atoms' charges, and gives any maximum of the density on a bond between two like atoms of a non-metal or metalloid to those atoms.", "Electrons between the atoms, as in an electride, count as an atom's unless the density has a maximum there."], "structure": {"cell": {"a": 3.863, "b": 11.987, "c": 11.041}, "sites": [["Ni", "4c", 0, 0.3386, 0.25], ["Ni", "8f", 0, 0.159, 0.1318], ["Ni", "8f", 0, 0.4806, 0.6316], ["Ga", "4a", 0, 0, 0], ["Ga", "8f", 0, 0.3311, 0.0222], ["Ge", "4c", 0, 0.7091, 0.25], ["Ge", "4c", 0, 0.9623, 0.25]], "relaxed_in": "r²SCAN", "starting_structure": "a calculated one from the Materials Project"}, "values": {"mean_charges_e": {"Ni": -0.26, "Ga": 0.37, "Ge": 0.11}, "charges_of_unlike_sites_e": {"Ni1": -0.15, "Ni2": -0.32, "Ni3": -0.26}, "mean_basin_volumes_Å3": {"Ni": 11.7, "Ga": 13.3, "Ge": 14.7}}, "ground_state": {"method": "r²SCAN", "program": "our DFT code", "energy_above_hull_meV_per_atom": 3, "magnetic_order": "none"}, "run_times": {"this_property": ["Our DFT code, r²SCAN single point with Bader charges (20 atoms, 324 k-points): 37 s on 16 vCPUs (AMD EPYC)."]}}